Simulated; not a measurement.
{"subject": "Diffusion of one Mo adatom on Mo(110) with Cr in a quarter of its top layer", "series": ["Adatoms on Mo(110) with Cr in a quarter of its top layer, in which the adatom changes", "Mo adatoms on Mo(110), with a solute in a quarter of its top layer, in which the solute changes"], "substrate": "The cell has Cr₄Mo₆₀ and one adatom, in 10.84 × 10.84 Å at 109°, and is 22.1 Å high. It was cut from the bcc crystal (a = 3.130 Å in PBEsol), with close-packed rows along x, and its lowest 32 atoms are held. The added element's arrangement is a chosen model, p(2×2), and wasn't compared with others, such as mixed, clustered or misfitted ones. The clean slab was relaxed in each semilocal method, also from one random shake, which found nothing lower by over 0.02 eV. No other reconstruction was tried, whatever the real face does.", "method": {"PBEsol": "Plane-wave PAW in the DFT code, with a cutoff of 420 eV (the middle of a smooth one), 3 × 3 k-points centred on Γ, Gaussian smearing of 0.15 eV extrapolated to zero, and a dipole correction. Spin is collinear, with a free moment. Each site and saddle is converged to 0.03 eV/Å on DFT's own forces, and each saddle's DFT curvature along its path is negative or nearly zero, unless a doubt says otherwise. Forces had an SCF tolerance of 1e-6 eV an atom, which is looser than the default. Each energy had the default, and the program's search for lower electronic states. In a magnetic slab that search keeps the order of the slab's moments.", "r²SCAN+rVV10": "Converged in the same way at its own lattice constant (+0.4%), with a cutoff of 510 eV. Its points began at PBEsol's, and it had no search of its own for other sites or paths.", "RPBE": "Converged in the same way at its own lattice constant (+1.4%), with a cutoff of 420 eV. Its points began at PBEsol's, and it had no search of its own for other sites or paths.", "search": "The learned potential PET-OMat-S v1.0.0 and then PET-OMAD-S v1.0.0, corrected to this case's 25 PBEsol points, proposed the structures. From 13 unlike places it found 2 sites and traced 5 paths between sites, and 3 exchanges with one surface atom, of which DFT followed the lowest if it came within about 0.6 eV of the hops. Every energy here is DFT's, but which sites a saddle joins, and the stability of each point in other directions, rest on that corrected potential.", "left_out": "The energies have no zero-point or thermal part, and no spin–orbit coupling. The cell is neutral, and the surface has no defects but those named."}, "known_errors": ["No measurement on a strained, capped, alloyed or partly covered metal was compared. Against 87 measured barriers on flat faces, mostly of metals, r²SCAN+rVV10's median error is 26% (0.08 eV), more often too high than too low, which misses our mark of 20%. Between cases that share an adatom or a substrate and differ by over 0.1 eV, it has the right order in 169 of 186 pairs, with a mean error of 47% of the mean difference. The measurements have errors too, and those of different laboratories sometimes differ severalfold. On the 67 that all three have, the median errors are 25% in r²SCAN+rVV10, 26% in PBEsol and 19% in RPBE.", "Against 26 measured adsorption energies of metal atoms, nearly all on metals, r²SCAN+rVV10's median error is 26% (0.53 eV; always guessing the measured median gives 15%), and it binds too strongly in 21. That misses our mark of 10%.", "A harder search from other starts, begun on another potential, was made for 24 random cases of this sort. It changed none of 31 barriers by over 0.03 eV, and 2 more had a value in only one of the searches. Rearranged structures are only met by chance, and it met one over 0.1 eV below the usual search's lowest in 1 of those cases. In one its lowest site was 1.6 eV (20%) higher.", "In 15 random cases on flat metals, two more layers with a finer k-mesh and more vacuum changed barriers by a mean of 0.01 eV (2% of their mean size) and at most 0.03 eV, and adsorption energies by a mean of 0.04 eV (1% or less of their mean size) and at most 0.14 eV. In 1 case the larger cell gave no barrier. In one more the two cells' lowest sites were unlike structures, 2.8 eV apart.", "In 11 random cases on flat metals, a wider cell changed barriers by a mean of 0.01 eV (3% of their mean size) and at most 0.07 eV, and adsorption energies by a mean of 0.04 eV (1% of their mean size) and at most 0.11 eV. In one more the two cells' lowest sites were unlike structures, 1.1 eV apart."], "meanings": "An adsorption energy is from the clean slab and the free atom, and is negative where the atom binds. A barrier for hopping is the highest saddle on the lowest route that was found from the adatom's lowest site to a copy of it, less that site's energy. A structure counts as rearranged, and not as a site, if an atom of the slab has left its place, or if the adatom lies over 2 Å below where it would touch the slab from above (by covalent radii). In an exchange the adatom takes a surface atom's place, and that atom becomes the adatom. Its barrier also counts from the lowest site.", "energies_eV": {"barrier for hopping, in the easiest direction": {"PBEsol": 1.151, "r²SCAN+rVV10": 0.823, "RPBE": 0.96}, "barrier for exchange with a surface atom": {"PBEsol": 1.605, "r²SCAN+rVV10": 2.058, "RPBE": 1.833}, "adsorption energy": {"PBEsol": -6.279, "r²SCAN+rVV10": -4.873, "RPBE": -4.926}}, "agreement_between_methods": ["The barrier for hopping spans 0.328 eV among these 3 methods, or 34% of their mean size.", "The adsorption energy spans 1.406 eV among these 3 methods, or 26% of their mean size.", "Of the easiest hop and exchange, the easiest hop is lower in PBEsol, r²SCAN+rVV10 and RPBE.", "They agree on the sign of each energy that more than one of them gives."], "rates_per_second": {"about": "At 25, 100, 250 and 400 °C, for crossing one copy of that saddle from the site that its barrier counts from, by transition-state theory with no tunnelling or recrossing. Every method takes PBEsol's prefactors, which treat the adatom alone, on a held slab, as a quantum harmonic oscillator. The prefactors haven't been checked against measurements, and an error of 0.1 eV in a barrier changes a rate 49-fold at 25 °C and 5.6-fold at 400 °C.", "hopping, in the easiest direction": {"prefactor": "2.0e12, 2.0e12, 2.0e12, 2.0e12 (from vibrations of 2.1, 3.7 and 7.0 THz at the site, and 3.8 and 7.1 THz across the saddle)", "PBEsol": "7.1e-8, 5.8e-4, 1.7e1, 4.9e3", "r²SCAN+rVV10": "2.5e-2, 1.6e1, 2.4e4, 1.4e6", "RPBE": "1.2e-4, 2.2e-1, 1.1e3, 1.3e5", "fastest_over_slowest": "3.5e5, 2.7e4, 1.4e3, 2.9e2"}, "exchange with a surface atom": {"prefactor": "2.0e12, 2.0e12, 2.0e12, 2.0e12 (assumed to be that for hopping in the easiest direction, so these rates may be tenfold off or more)", "PBEsol": "1.5e-15, 4.3e-10, 7.0e-4, 2.0e0", "r²SCAN+rVV10": "3.3e-23, 3.3e-16, 3.0e-8, 8.0e-4", "RPBE": "2.1e-19, 3.6e-13, 4.5e-6, 3.8e-2", "fastest_over_slowest": "4.5e7, 1.3e6, 2.3e4, 2.5e3"}}, "routes_in_PBEsol": {"barrier for hopping, in the easiest direction": "Routes of this height span the whole plane. On the corrected potential one of them has 2 moves, of 3.8 and 1.7 Å, and advances by (1.8, -5.1) Å.", "barrier for exchange with a surface atom": "On the corrected potential the Mo atom that is pushed out ends 4.5 Å from where the adatom was."}, "sites_and_saddles_in_PBEsol": {"lowest site": {"place": "0.3 Å from a long bridge (the lattice's own site)", "nearest_neighbours_A": "1 Cr at 2.19, 1 Mo at 2.46, 2 Mo at 2.72", "height_over_the_clean_slab's_outermost_atom_A": 1.65, "most_displaced_atom_of_the_slab": "Mo, by 0.08 Å", "adatom's_Bader_charge_e": -0.13, "adatom's_Hirshfeld_moment_muB_along_the_top_layer's": 0.0, "change_in_the_work_function_eV": -0.31, "atoms_around_the_adatom_A": "Mo 0.00 0.00 0.00; Cr 0.74 1.06 -1.77; Mo -1.07 -1.51 -1.62; Mo 1.63 -1.50 -1.57; Mo -1.96 1.04 -1.57; Mo -0.17 -0.23 -3.78; Mo 3.45 1.03 -1.63; Mo -0.18 3.60 -1.63"}, "saddle of the hop": {"energy_over_the_lowest_site_eV": 1.151, "place": "a short bridge", "nearest_neighbours_A": "1 Mo at 2.30, 1 Mo at 2.32", "height_over_the_clean_slab's_outermost_atom_A": 1.8, "most_displaced_atom_of_the_slab": "Mo, by 0.12 Å", "adatom's_Bader_charge_e": -0.06, "adatom's_Hirshfeld_moment_muB_along_the_top_layer's": -0.01, "change_in_the_work_function_eV": -0.32, "adatom's_rough_share_of_the_motion_along_the_path": 0.95, "atoms_around_the_adatom_A": "Mo 0.00 0.00 0.00; Mo 0.43 -1.38 -1.79; Mo -0.48 1.37 -1.81; Mo 2.19 1.19 -1.72; Cr -2.23 -1.23 -1.88; Mo -3.17 1.28 -1.75; Cr 3.18 -1.34 -1.93; Mo 1.34 0.01 -3.91; Mo -1.38 -0.05 -3.91"}, "saddle of the exchange": {"energy_over_the_lowest_site_eV": 1.605, "nearest_neighbours_A": "1 Cr at 2.16, 1 Mo at 2.33, 1 Mo at 2.52", "height_over_the_clean_slab's_outermost_atom_A": 0.5, "most_displaced_atom_of_the_slab": "Mo, by 1.26 Å, with its neighbours 1 Cr at 2.16, 1 Mo at 2.33, 1 Mo at 2.52 Å", "adatom's_Bader_charge_e": -0.13, "adatom's_Hirshfeld_moment_muB_along_the_top_layer's": 0.0, "change_in_the_work_function_eV": 0.03, "adatom's_rough_share_of_the_motion_along_the_path": 0.43, "atoms_around_the_adatom_A": "Mo 0.00 0.00 0.00; Cr -0.21 2.04 -0.67; Mo 1.26 -1.96 -0.01; Mo -2.22 -1.10 -0.46; Mo -1.16 0.29 -2.61; Mo 1.51 0.30 -2.49; Mo 2.49 1.62 -0.46; Mo -2.87 1.50 -0.49; Mo -0.24 -2.27 -2.50; Mo 3.49 -0.86 -0.47; Mo -1.22 -3.58 -0.47; Mo 0.67 2.90 -2.68"}, "other site 1": {"energy_over_the_lowest_site_eV": 0.303, "place": "0.4 Å from a threefold site", "nearest_neighbours_A": "1 Cr at 2.15, 2 Mo at 2.51", "height_over_the_clean_slab's_outermost_atom_A": 1.65, "most_displaced_atom_of_the_slab": "Cr, by 0.11 Å", "adatom's_Bader_charge_e": -0.07, "adatom's_Hirshfeld_moment_muB_along_the_top_layer's": 0.0, "change_in_the_work_function_eV": -0.26, "atoms_around_the_adatom_A": "Mo 0.00 0.00 0.00; Cr 0.99 -0.70 -1.78; Mo 0.00 1.91 -1.62; Mo -1.80 -0.63 -1.63; Mo 2.70 1.89 -1.63; Mo -0.89 -3.17 -1.63; Mo -2.71 1.92 -1.62; Mo -0.90 0.63 -3.78; Mo 1.82 -3.21 -1.62; Mo 3.63 -0.65 -1.62"}}, "clean_surface": {"work_function_eV": {"PBEsol": 4.64, "r²SCAN+rVV10": 4.68, "RPBE": 4.37}, "top_layer's_d_band_centre_from_the_Fermi_level_eV": {"PBEsol": {"Cr": -0.12, "Mo": -0.21}}, "largest_Hirshfeld_moment_of_an_atom_muB": {"PBEsol": 0.27, "r²SCAN+rVV10": 2.95, "RPBE": 2.01}}, "free_atom": {"moment_muB": {"PBEsol": 6.0, "r²SCAN+rVV10": 6.0, "RPBE": 6.0}}, "run_times": ["r²SCAN+rVV10 relaxation of a bulk metal in the DFT code (1 atoms): 9 s on 8 vCPUs (AMD EPYC).", "r²SCAN+rVV10 relaxation of a clean slab (64 atoms): 435 s on 16 vCPUs (AMD EPYC).", "PBEsol relaxation of a bulk metal in the DFT code (1 atoms): 7 s on 8 vCPUs (AMD EPYC).", "PBEsol relaxation of a clean slab, 2 runs (64 atoms): 181 to 581 s each on 16 vCPUs (AMD EPYC, Intel Xeon).", "search for sites and paths on the learned potential PET-OMat-S v1.0.0 (65 atoms): 240 s on 8 vCPUs (Intel Xeon).", "PBEsol single points that steer the search in the DFT code, 8 runs (65 atoms): 327 to 1,083 s each on 16 vCPUs (AMD EPYC, Intel Xeon).", "search for sites and paths on the learned potential PET-OMAD-S v1.0.0, corrected to the DFT points so far, 3 runs (65 atoms): 183 to 509 s each on 8 vCPUs (AMD EPYC).", "PBEsol points that settle a minimum, and its search for lower states, in the DFT code, 2 runs (65 atoms): 837 to 1,084 s each on 16 vCPUs (AMD EPYC).", "PBEsol points that settle a saddle, and its search for lower states, in the DFT code, 2 runs (65 atoms): 1,002 to 1,190 s each on 16 vCPUs (AMD EPYC, Intel Xeon).", "PBEsol single point of a clean slab, with the search for lower states, in the DFT code (64 atoms): 603 s on 16 vCPUs (AMD EPYC).", "PBEsol states of a free atom in the DFT code (1 atoms): 10 s on 8 vCPUs (AMD EPYC).", "PBEsol single points for the adatom's vibrations in the DFT code, 2 runs (65 atoms): 281 to 787 s each on 16 vCPUs (Intel Xeon).", "r²SCAN+rVV10 single point of a clean slab, with the search for lower states, in the DFT code (64 atoms): 565 s on 16 vCPUs (AMD EPYC).", "r²SCAN+rVV10 states of a free atom in the DFT code (1 atoms): 32 s on 8 vCPUs (AMD EPYC).", "r²SCAN+rVV10 points that settle a minimum, and its search for lower states, in the DFT code (65 atoms): 1,753 s on 16 vCPUs (Intel Xeon).", "r²SCAN+rVV10 points that settle a saddle, and its search for lower states, in the DFT code, 2 runs (65 atoms): 2,067 to 2,377 s each on 16 vCPUs (AMD EPYC, Intel Xeon).", "RPBE relaxation of a bulk metal in the DFT code (1 atoms): 7 s on 8 vCPUs (AMD EPYC).", "RPBE relaxation of a clean slab, 2 runs (64 atoms): 87 to 231 s each on 16 vCPUs (AMD EPYC, Intel Xeon).", "RPBE single point of a clean slab, with the search for lower states, in the DFT code (64 atoms): 408 s on 16 vCPUs (Intel Xeon).", "RPBE states of a free atom in the DFT code (1 atoms): 9 s on 8 vCPUs (AMD EPYC).", "RPBE points that settle a minimum, and its search for lower states, in the DFT code (65 atoms): 455 s on 16 vCPUs (AMD EPYC).", "RPBE points that settle a saddle, and its search for lower states, in the DFT code, 2 runs (65 atoms): 388 to 953 s each on 16 vCPUs (AMD EPYC)."]}